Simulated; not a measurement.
{"formula": "Ca(OH)2", "space_group": "P-3m1", "property": "the elastic constants, and the bulk, shear and Young's moduli", "method": {"name": "small strains, starting from the crystal as relaxed in MS2", "program": "VASP 6.6.1", "run_in": "MS2", "as_run": ["VASP strained the relaxed crystal, in MS2."], "by_quantity": ["bulk modulus: MS2, Hill's mean"], "in_general": "The cell is strained slightly along each independent direction, its atoms are relaxed, and the elastic constants are read from the stresses, in the ground state's own method and magnetic order. The moduli are Hill's means for a dense polycrystal at 0 K. They say how a perfect crystal gives at first, and nothing of when it yields or breaks. Our DFT code, VASP or ABINIT gives the forces and stresses, and our own scripts fit the constants to them. Outside our DFT code they also relax the atoms, and they correct VASP's stress for its cutoff."}, "notes": ["VASP strained the relaxed crystal, in MS2."], "caution": "Some of these results are doubtful; see the notes after them.", "values": {"bulk_modulus_in_GPa": 35, "shear_modulus_in_GPa": 20, "Young's_modulus_in_GPa": 51}, "structure": {"cell": {"a": 3.595, "c": 4.844}, "sites": [["Ca", "1a", 0, 0, 0], ["O", "2d", "1/3", "2/3", 0.2348], ["H", "2d", "1/3", "2/3", 0.4337]], "relaxed_in": "MS2", "starting_structure": "a measured one from the Crystallography Open Database"}, "notes_on_the_results": {"notes": ["Elastic constants in GPa (atoms relaxed under strains of about 1%, x along a and y in the plane of a and b): C₁₁ = 104, C₁₂ = 33.7, C₁₃ = 10.0, C₃₃ = 40.8, C₄₄ = 9.7, C₁₄ = 0.8.", "A polycrystal, by Hill's mean: bulk modulus 35.0 GPa, shear modulus 20.2 GPa, Young's modulus 50.7 GPa, Poisson's ratio 0.26. The crystal is so anisotropic that the mean is only a rough guide, since Reuss's and Voigt's bounds put the shear modulus between 16.3 and 24.0 GPa."]}, "run_times": {"this_calculation": ["The learned potential PET-OMat, finite-difference Hessian to precondition DFT's relaxation, 5 runs (5 atoms): 6 to 16 s each on 4 vCPUs (AMD EPYC), summing to 62 s.", "VASP, MS2 relaxation in a fixed cell for the elastic constants, 5 runs (5 atoms, 384 k-points): from 31 s (1 step) to 2.7 min (5 steps) on 4 vCPUs (AMD EPYC), summing to 9.2 min.", "Together these used 41 vCPU-minutes."]}}